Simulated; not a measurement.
{"formula": "CuInTe2", "space_group": "P-4m2", "property": "phonon spectrum", "method": {"name": "harmonic phonons by finite displacements in r²SCAN+rVV10", "program": "The DFT code for the forces and phonopy 4.13 for the interpolation, with our own scripts for the force constants and sums", "known_error": "In our tests of r²SCAN on insulators without moments, the highest optical frequency at Γ, without any longitudinal shift, was typically 1.3% from the measured one (91 crystals) and the entropy at 298 K 1.2% (62), with nine in ten within about 6 and 4%, but one soft polar mode was 30% too low."}, "notes": ["The force constants are from frozen waves at 7 distinct wavevectors, on a superlattice that is at least 12 Å across.", "The LO–TO splitting is from Born charges and ε∞ found by perturbation theory with r²SCAN.", "The optical frequencies at Γ are without the shift of the longitudinal modes.", "The sums over the modes are given whether or not the crystal survives to each temperature, and leave out anharmonicity and thermal expansion.", "An instability between the calculated wavevectors could be missed, as could a weak one to a uniform strain.", "The Debye temperature is that of a Debye spectrum with the same mean frequency, and can lie far from the usual one, which rests on the sound waves.", "The dispersion's lines are in the reciprocal axes of the conventional cell, and run from Γ up to the wave that doubles the primitive cell. A point with * is interpolated, which is least sure for the lowest branches, and can make a real mode imaginary. At ζ = 0 the longitudinal modes have their shift for that direction.", "The values leave out spin–orbit coupling.", "The remaining notes are on the crystal's structure and ground state.", "The ground state's two gaps alone don't show whether spin–orbit coupling has inverted the bands.", "r²SCAN+rVV10 puts Cu's and Ag's filled d levels too high, so such a compound's gap is typically 0.6 to 1.1 eV too narrow, and can close.", "With spin–orbit coupling a gap in r²SCAN+rVV10 is usually too narrow, unless the bands are inverted, so it needn't be nearer the real one than the gap without."], "structure": {"cell": {"a": 4.39, "c": 6.194}, "sites": [["Cu", "1a", 0, 0, 0], ["In", "1c", 0.5, 0.5, 0.5], ["Te", "2g", 0, 0.5, 0.217]], "relaxed_in": "r²SCAN+rVV10", "starting_structure": "a calculated one from the Materials Project"}, "values": {"has_imaginary_modes": false, "highest_frequency_cm-1": 196, "optical_frequencies_at_gamma_cm-1": [46, 46, 136, 141, 162, 162, 168, 168, 182], "highest_longitudinal_frequency_at_gamma_cm-1": 192, "frequencies_at_zone_boundary_cm-1": {"R": [34, 35, 36, 41, 119, 131, 153, 154, 162, 168, 169, 180], "Z": [36, 36, 47, 47, 81, 93, 150, 161, 161, 169, 169, 196], "X": [40, 43, 62, 65, 103, 113, 153, 156, 161, 165, 168, 189], "M": [42, 49, 55, 55, 141, 144, 148, 148, 157, 170, 170, 174], "A": [60, 61, 68, 68, 130, 131, 140, 140, 162, 169, 169, 184]}, "dispersion_cm-1": {"(ζ, 0, 0)": {"ζ = 0": [0, 0, 0, 46, 46, 136, 141, 162, 168, 168, 177, 182], "ζ = 1/8*": [14, 21, 34, 47, 54, 135, 138, 162, 168, 168, 177, 181], "ζ = 1/4*": [25, 40, 48, 62, 67, 130, 137, 162, 167, 168, 173, 183], "ζ = 3/8*": [34, 47, 55, 67, 89, 122, 144, 161, 163, 167, 168, 187], "ζ = 1/2": [40, 43, 62, 65, 103, 113, 153, 156, 161, 165, 168, 189]}, "(ζ, ζ, 0)": {"ζ = 0": [0, 0, 0, 46, 46, 136, 141, 162, 168, 168, 177, 182], "ζ = 1/8*": [25, 30, 43, 54, 55, 134, 135, 162, 167, 170, 177, 179], "ζ = 1/4*": [42, 49, 63, 64, 84, 130, 134, 162, 166, 169, 176, 178], "ζ = 3/8*": [46, 54, 56, 59, 119, 136, 142, 160, 161, 168, 174, 174], "ζ = 1/2": [42, 49, 55, 55, 141, 144, 148, 148, 157, 170, 170, 174]}, "(0, 0, ζ)": {"ζ = 0": [0, 0, 0, 46, 46, 136, 141, 162, 162, 168, 168, 192], "ζ = 1/8*": [13, 13, 23, 46, 46, 130, 145, 162, 162, 168, 168, 193], "ζ = 1/4*": [24, 24, 46, 47, 47, 119, 148, 161, 161, 168, 168, 194], "ζ = 3/8*": [33, 33, 47, 47, 67, 105, 149, 161, 161, 169, 169, 195], "ζ = 1/2": [36, 36, 47, 47, 81, 93, 150, 161, 161, 169, 169, 196]}}, "density_of_states": {"bin_width_cm-1": 10, "percent_of_modes": [0, 0, 1, 5, 11, 11, 7, 1, 1, 1, 2, 4, 5, 2, 7, 4, 23, 10, 5, 0]}, "mean_frequency_cm-1": 117, "mean_frequency_by_element_cm-1": {"Cu": 122, "In": 116, "Te": 115}, "debye_temperature_of_the_mean_frequency_K": 225, "widest_gap_cm-1": 0, "zero_point_energy_meV_per_atom": 21.8, "vibrational_free_energy_meV_per_atom": {"50 K": 20, "100 K": 13, "200 K": -14, "298 K": -54, "600 K": -218, "1000 K": -496}, "vibrational_entropy_J_per_K_mol_atoms": {"50 K": 7.8, "100 K": 18.6, "200 K": 33.6, "298 K": 43.1, "600 K": 60.2, "1000 K": 72.9}, "isochoric_heat_capacity_J_per_K_mol_atoms": {"50 K": 11.5, "100 K": 19.3, "200 K": 23.3, "298 K": 24.2, "600 K": 24.7, "1000 K": 24.9}, "isochoric_specific_heat_at_298_K_J_per_g_K": 0.223, "mean_on_site_force_constant_N_per_m": {"Cu": 64, "In": 114, "Te": 122}, "rms_displacement_along_one_axis_at_298_K_Å": {"Cu": 0.138, "In": 0.119, "Te": 0.111}, "rms_displacement_along_one_axis_at_0_K_Å": {"Cu": 0.053, "In": 0.043, "Te": 0.04}, "rms_displacement_by_axis_at_298_K_Å": {"Cu": {"c": 0.143, "perpendicular to c": 0.135}, "In": {"c": 0.117, "perpendicular to c": 0.12}, "Te": {"c": 0.108, "perpendicular to c": 0.113}}}, "measured": ["Measured on CuInTe2 (chalcopyrite, I-42d): Debye temperature 195 K.", "Measured on CuInTe2 (chalcopyrite, I-42d): Debye temperature 195 K (calorimetric, 0 K value, low-temperature specific heat).", "Measured on CuInTe2 (chalcopyrite, I-42d): Debye temperature 191 K (calorimetric, 0 K value, low-temperature specific heat).", "Measured on CuInTe2 (I-42d): standard entropy 180.8 J/(mol K) (298 K, integrated from measured Cp, low-temperature calorimetry)."], "ground_state": {"method": "r²SCAN+rVV10", "program": "dft", "energy_above_hull_meV_per_atom": 0, "magnetic_order": "none"}, "notes_on_the_results": {"notes": ["The zone's boundary is listed only where a wave doubles the cell. The softest mode there has 52% of its kinetic energy on In and 48% on Te, and moves the atoms mostly perpendicular to c. In moves furthest.", "The spectrum has no gap wider than 6 cm⁻¹."]}, "run_times": {"this_property": ["r²SCAN+rVV10 single point (4 atoms, 512 k-points): 16 s on 4 vCPUs (AMD EPYC).", "r²SCAN+rVV10 single point, 27 runs: from 12 s (4 atoms, 512 k-points) to 46 s (16 atoms, 128 k-points) on 16 vCPUs (AMD EPYC), summing to 11 min.", "r²SCAN DFPT permittivity and Born charges with their ground state (4 atoms, 288 k-points, 3,072-point k-mesh for the density and further k-points of its own for the field's response): 97 s on 4 vCPUs (AMD EPYC).", "phonopy, phonon spectrum and thermal properties from given force constants (4 atoms): 2 s on 4 vCPUs (AMD EPYC).", "phonopy, phonon density of states from given force constants (4 atoms): 2 s on 4 vCPUs (AMD EPYC).", "phonopy, phonon dispersion from given force constants (4 atoms): 2 s on 4 vCPUs (AMD EPYC).", "Together these used 3.0 vCPU-hours."]}}